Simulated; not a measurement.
{"formula": "LaCrSb3", "space_group": "Pbcm", "property": "altermagnetism and spin splitting", "method": {"name": "r²SCAN+rVV10", "program": "dft", "known_error": "Its classing of a given order agreed with a second analysis for all 137 antiferromagnets in our tests, so it is as sure as the calculated order and structure."}, "notes": ["The values leave out spin–orbit coupling.", "The remaining notes are on the crystal's structure and ground state.", "r²SCAN puts the magnetic metals Cr, Fe and Co too low in energy beside many of their compounds, so one that has been made can seem unstable, most of all where that element is among its competing phases.", "r²SCAN+rVV10 can give a metal moments that are too large, or that the real one lacks, and can choose the wrong order."], "caution": "The crystal's structure or ground state is in some doubt; see the notes after the results.", "values": {"is_altermagnet": false, "largest_spin_moment_within_a_sphere_μB": 3.17, "best_other_order_less_best_altermagnet_meV_per_magnetic_atom": -55}, "measured": ["Measured: ordered moment 1.91 μB (single crystal, for Cr, 10 K, neutron diffraction).", "Measured: ordered moment 1.61 μB (single crystal, for Cr, 2 K, SQUID magnetometry)."], "structure": {"cell": {"a": 13.405, "b": 6.248, "c": 6.183}, "sites": [["La", "4d", 0.1904, 0.004, 0.25], ["Cr", "4c", 0.5901, 0.25, 0], ["Sb", "4c", 0.9987, 0.25, 0], ["Sb", "4d", 0.2814, 0.5006, 0.25], ["Sb", "4d", 0.4356, 0.1083, 0.25]], "relaxed_in": "r²SCAN+rVV10", "starting_structure": "a calculated one from the Materials Project"}, "ground_state": {"method": "r²SCAN+rVV10", "program": "dft", "energy_above_hull_meV_per_atom": 25, "magnetic_order": "antiferromagnetic"}, "notes_on_the_results": {"notes": ["In the calculated order, spins are opposed in half of the Cr–Cr pairs at 3.09 Å and in none at 3.95 Å. The real crystal's pattern can be another.", "It isn't an altermagnet, since a translation takes one spin's atoms to the other's, which makes the two spins' bands the same at every k-point. Of the orders that were searched, the best altermagnet lies 55 meV per Cr higher. That compares the best order of each sort on the structure and k-points of the search's rougher runs, and so leaves out what each gains by relaxing.", "The remaining notes are on the crystal's structure and ground state.", "In its magnetic order, a distortion shifts atoms by up to 0.08 Å, which is averaged out in the structure that is given."]}}